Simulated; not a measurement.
{"formula": "Ba4WN4Cl2", "space_group": "P2_1/m", "property": "electric field gradients and quadrupole couplings", "method": {"name": "r²SCAN+rVV10", "program": "dft", "known_error": "In our tests on 74 crystals, 83 quadrupole couplings of various elements lay typically 10% from the measured ones, and within 25% four times in five, though small ones can be far off."}, "notes": ["The gradients are for atoms at rest. Vzz is the tensor's principal value of largest size. A coupling is the size of eQVzz/h, for the isotope's tabulated quadrupole moment Q (Stone, IAEA, INDC(NDS)-0833, 2021). A site's number counts its element's sites in the structure's order.", "Spin–orbit coupling is left out, which can move the gradients at and beside W. In our tests it moved some heavy elements' by next to nothing, and Bi's in Bi₂Se₃ by over half.", "We haven't compared a gradient at W with measurement, so the known error doesn't cover it.", "The remaining notes are on the crystal's structure and ground state.", "The gap in r²SCAN+rVV10 is typically 20 to 30% too narrow, by our tests."], "caution": "Some of these results are doubtful; see the notes after them.", "structure": {"cell": {"a": 8.435, "b": 6.151, "c": 10.679, "beta": 100.16}, "sites": [["Ba", "2e", -0.0021, 0.25, 0.3682], ["Ba", "2e", 0.2891, 0.25, 0.7105], ["Ba", "2e", 0.4411, 0.25, 0.3798], ["Ba", "2e", 0.8126, 0.25, 0.913], ["W", "2e", 0.7759, 0.25, 0.6007], ["N", "2e", 0.6109, 0.25, 0.6966], ["N", "2e", 0.9674, 0.25, 0.7171], ["N", "4f", 0.2398, 0.5026, 0.5028], ["Cl", "2e", 0.1614, 0.25, 0.1026], ["Cl", "2e", 0.6584, 0.25, 0.1613]], "relaxed_in": "r²SCAN+rVV10", "starting_structure": "a calculated one from the Materials Project"}, "values": {"sites": {"Ba1": {"Vzz_1e21_V_per_m2": 8.24, "asymmetry": 0.24, "isotope": "137Ba", "quadrupole_coupling_size_MHz": 47.0, "highest_NQR_line_MHz": 23.8}, "Ba2": {"Vzz_1e21_V_per_m2": -15.9, "asymmetry": 0.31, "isotope": "137Ba", "quadrupole_coupling_size_MHz": 90.7, "highest_NQR_line_MHz": 46.1}, "Ba3": {"Vzz_1e21_V_per_m2": 11.8, "asymmetry": 0.51, "isotope": "137Ba", "quadrupole_coupling_size_MHz": 67.6, "highest_NQR_line_MHz": 35.3}, "Ba4": {"Vzz_1e21_V_per_m2": -12.0, "asymmetry": 0.31, "isotope": "137Ba", "quadrupole_coupling_size_MHz": 68.7, "highest_NQR_line_MHz": 34.9}, "W": {"Vzz_1e21_V_per_m2": 9.27, "asymmetry": 0.79}, "N1": {"Vzz_1e21_V_per_m2": -2.48, "asymmetry": 0.7, "isotope": "14N", "quadrupole_coupling_size_MHz": 1.23, "highest_NQR_line_MHz": 1.14}, "N2": {"Vzz_1e21_V_per_m2": -2.57, "asymmetry": 0.61, "isotope": "14N", "quadrupole_coupling_size_MHz": 1.27, "highest_NQR_line_MHz": 1.15}, "N3": {"Vzz_1e21_V_per_m2": -2.21, "asymmetry": 0.13, "isotope": "14N", "quadrupole_coupling_size_MHz": 1.09, "highest_NQR_line_MHz": 0.852}, "Cl1": {"Vzz_1e21_V_per_m2": 1.14, "asymmetry": 0.33, "Vzz_axis": "towards a neighbouring Ba", "isotope": "35Cl", "quadrupole_coupling_size_MHz": 2.25, "highest_NQR_line_MHz": 1.15}, "Cl2": {"Vzz_1e21_V_per_m2": 0.69, "asymmetry": 0.9, "Vzz_axis": "along b", "isotope": "35Cl", "quadrupole_coupling_size_MHz": 1.36, "highest_NQR_line_MHz": 0.767}}}, "ground_state": {"method": "r²SCAN+rVV10", "program": "dft", "energy_above_hull_meV_per_atom": 0, "magnetic_order": "none"}, "notes_on_the_results": {"notes": ["By Löwdin's projections, Cl1's p orbital along the axis of Vzz holds 1.82 electrons, and the two across it 1.83 each on average; Cl2's p orbital along the axis of Vzz holds 1.83 electrons, and the two across it 1.83 each on average. These counts move charge from anions to cations, so they compare only between sites with like neighbours, and to about 0.03 electron. In our tests an imbalance of under 0.2 electron followed the gradient poorly.", "Where the asymmetry is near 1, Vzz's sign and axis say little."]}, "run_times": {"this_property": ["r²SCAN+rVV10 single point with electric field gradients (22 atoms, 72 k-points): 13 s on 16 vCPUs (AMD EPYC).", "r²SCAN+rVV10 single point (22 atoms, 72 k-points): 20 s on 16 vCPUs (AMD EPYC).", "Together these used 8.8 vCPU-minutes."]}}